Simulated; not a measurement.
{"material": "amorphous La₀.₉Sr₀.₁O₁.₄₅ on GaN", "family": "amorphous insulators on GaN and silicon carbide", "design": {"channel": "GaN", "host": "La", "guest": "Sr", "share": 0.1, "nitrogen": 0}, "what": "one cell of amorphous La₀.₉Sr₀.₁O₁.₄₅", "formula": "La34Sr4O55", "method": "Quenched from the melt with the learned potential PET-MAD, which also gave the vibrations, and relaxed with its cell in r²SCAN (our DFT code). The gap with vibrations is from one snapshot, so its difference from the gap at rest is noisy. A gap is at Γ. It passes over one filled level for every 20 anions, and up to as many empty ones that are spread over fewer than ten atoms. The optical permittivity is from r²SCAN in VASP.", "check_against_measurements": {"summary": "Barriers for holes were compared with 18 photoemission values from three groups, mostly of simple oxides on GaN. A change of insulator within one group's values was 0.63 eV off, against 1.03 eV for predicting no change, but among the metal oxides alone it was hardly better than predicting no change. Barriers for electrons failed the same check (1.6 eV off, no better than no change), and oxynitrides, the interface's own dipole and the other properties are unchecked.", "properties": {"barrier for holes": {"bar": "missed, with an error in a change of 0.63 eV, where 0.5 was allowed and predicting no change gives 1.03", "least_change_taken_as_resolved": "0.65 eV"}}, "failed": {"barrier for electrons": "an error in a change of 1.63 eV, against a bar of 0.50 and 1.60 for predicting no change"}}, "known_limit": "Against 12 measured cases on GaN and SiC, ten of this method's conduction edges were within about 0.8 eV, as often high as low. MgO's was about 3 eV too low, and that of an oxide of Al and Ti 1.5 eV too high. So a change in the barrier for electrons between insulators was no better than predicting none.", "caveats": ["By our own rule, a cell is partly crystallised if its cations' strongest Bragg peak is over half a perfect crystal's. Glassy ones have 0.15 to 0.4 of it, and some lie between.", "The hybrid's gaps of these glasses can miss those of real films by about 2 eV either way. Silica's is 9.9 eV against a measured 8.9 (Afanas'ev and Stesmans, 2000), and MgO's barriers on GaN are 2.3 eV for holes and 0.1 for electrons, against a measured 1.2 and 2.8 (Supardan and colleagues, 2019)."], "quench_ps": 13.8, "partly_crystallised": false, "density_g_cm3": 5.655, "optical_permittivity_zz": 3.969, "gap_ev": {"r2scan": 3.295, "hse06": 4.28, "dielectric_dependent_pbe0": 5.031, "dielectric_dependent_pbe0_with_vibrations": 4.86}, "cations": {"La": {"anions_around": 5.882, "median_bond_angstrom": 2.442}, "Sr": {"anions_around": 5.5, "median_bond_angstrom": 2.517}}, "largest_force_left_ev_angstrom": 0.053, "structure_from_learned_potential": {"lattice_angstrom": [[12.048, 0.0, 0.0], [0.0, 12.048, 0.0], [0.0, 0.0, 12.048]], "sites_fractional": [["O", 0.6295, 0.6183, 0.5328], ["La", 0.5134, 0.1839, 0.1394], ["La", 0.8074, 0.5415, 0.522], ["O", 0.7071, 0.1239, 0.496], ["O", 0.3157, 0.1636, 0.0876], ["Sr", 0.3225, 0.3729, 0.3158], ["O", 0.2209, 0.2264, 0.4465], ["O", 0.9362, 0.4091, 0.4171], ["La", 0.0873, 0.3438, 0.5181], ["La", 0.7797, 0.7363, 0.8261], ["La", 0.7482, 0.0051, 0.8902], ["La", 0.4249, 0.1488, 0.4977], ["Sr", 0.9216, 0.4912, 0.8534], ["O", 0.1214, 0.2261, 0.6754], ["O", 0.5049, 0.9721, 0.4726], ["La", 0.6131, 0.816, 0.5501], ["La", 0.8257, 0.761, 0.3196], ["La", 0.9516, 0.9662, 0.1189], ["O", 0.264, 0.9838, 0.4233], ["O", 0.4495, 0.2785, 0.641], ["O", 0.5263, 0.9956, 0.1932], ["O", 0.9012, 0.861, 0.9158], ["O", 0.2858, 0.8726, 0.8158], ["La", 0.3322, 0.6302, 0.1145], ["O", 0.7824, 0.8947, 0.4513], ["La", 0.2113, 0.3399, 0.0381], ["La", 0.4073, 0.8852, 0.3193], ["La", 0.3306, 0.8776, 0.6046], ["O", 0.5483, 0.6315, 0.1422], ["O", 0.0847, 0.3759, 0.8743], ["Sr", 0.4894, 0.4437, 0.9551], ["O", 0.6344, 0.8278, 0.9239], ["La", 0.6908, 0.2864, 0.7381], ["La", 0.273, 0.6189, 0.4704], ["O", 0.7468, 0.8811, 0.7022], ["La", 0.6001, 0.8289, 0.1145], ["O", 0.2812, 0.7135, 0.2838], ["O", 0.6417, 0.1345, 0.9812], ["La", 0.4839, 0.4689, 0.6265], ["O", 0.3563, 0.4365, 0.1246], ["O", 0.8368, 0.6217, 0.9846], ["O", 0.8624, 0.6087, 0.6967], ["O", 0.0236, 0.9454, 0.6526], ["La", 0.5498, 0.6164, 0.3501], ["La", 0.7262, 0.5272, 0.1218], ["O", 0.2576, 0.9497, 0.2045], ["O", 0.3048, 0.0684, 0.635], ["O", 0.6284, 0.3662, 0.0835], ["O", 0.7174, 0.181, 0.2449], ["O", 0.2942, 0.5337, 0.6516], ["La", 0.0933, 0.9063, 0.833], ["O", 0.4866, 0.8072, 0.6874], ["La", 0.0199, 0.6998, 0.0234], ["La", 0.9896, 0.2037, 0.8341], ["O", 0.8166, 0.1224, 0.7537], ["O", 0.1423, 0.5539, 0.0704], ["O", 0.7362, 0.3651, 0.5721], ["O", 0.6082, 0.802, 0.3201], ["O", 0.8291, 0.322, 0.8688], ["O", 0.9608, 0.1785, 0.4995], ["O", 0.7414, 0.5783, 0.3099], ["La", 0.2866, 0.2078, 0.7676], ["La", 0.2104, 0.1283, 0.2684], ["O", 0.9864, 0.7703, 0.2038], ["O", 0.7778, 0.9111, 0.1804], ["La", 0.2875, 0.975, 0.0239], ["La", 0.1315, 0.8398, 0.3223], ["La", 0.7868, 0.25, 0.068], ["O", 0.1137, 0.8781, 0.0251], ["La", 0.0269, 0.4704, 0.2542], ["O", 0.1758, 0.7807, 0.5185], ["O", 0.0758, 0.6805, 0.8291], ["O", 0.8774, 0.4085, 0.1491], ["La", 0.1249, 0.0701, 0.5391], ["O", 0.0467, 0.0134, 0.2845], ["O", 0.4293, 0.4905, 0.4345], ["La", 0.803, 0.2639, 0.4128], ["O", 0.4211, 0.1946, 0.3104], ["O", 0.1576, 0.093, 0.8823], ["O", 0.4253, 0.7478, 0.4666], ["Sr", 0.008, 0.7376, 0.619], ["O", 0.3676, 0.6069, 0.9172], ["La", 0.2169, 0.5347, 0.8244], ["O", 0.4083, 0.8198, 0.0543], ["O", 0.1336, 0.3132, 0.2142], ["La", 0.8398, 0.0174, 0.5924], ["O", 0.1647, 0.4762, 0.3964], ["O", 0.5928, 0.4428, 0.7819], ["La", 0.6709, 0.0127, 0.3342], ["O", 0.3241, 0.3641, 0.8751], ["O", 0.9353, 0.6761, 0.4485], ["La", 0.4464, 0.7737, 0.8648], ["O", 0.9004, 0.1041, 0.9894]]}, "structure_after_r2scan": {"lattice_angstrom": [[11.797, -0.295, 0.071], [-0.295, 12.297, 0.173], [0.071, 0.173, 12.06]], "sites_fractional": [["O", 0.6388, 0.6168, 0.5319], ["La", 0.5236, 0.1798, 0.1378], ["La", 0.8201, 0.5488, 0.5201], ["O", 0.6817, 0.1281, 0.4926], ["O", 0.327, 0.1508, 0.0967], ["Sr", 0.3353, 0.3626, 0.3113], ["O", 0.2195, 0.2305, 0.4394], ["O", 0.9368, 0.418, 0.412], ["La", 0.0918, 0.3491, 0.5081], ["La", 0.7666, 0.7339, 0.8193], ["La", 0.7523, 0.0035, 0.8918], ["La", 0.4665, 0.1422, 0.5033], ["Sr", 0.9185, 0.5007, 0.8699], ["O", 0.1123, 0.2314, 0.6657], ["O", 0.4963, 0.9566, 0.4803], ["La", 0.6053, 0.8078, 0.5511], ["La", 0.8251, 0.7722, 0.322], ["La", 0.9666, 0.9836, 0.1428], ["O", 0.254, 0.962, 0.4326], ["O", 0.4827, 0.2741, 0.6456], ["O", 0.5209, 0.9868, 0.1869], ["O", 0.9095, 0.8524, 0.8788], ["O", 0.2793, 0.8922, 0.828], ["La", 0.3134, 0.6211, 0.123], ["O", 0.7718, 0.9064, 0.4476], ["La", 0.2159, 0.2952, 0.0225], ["La", 0.4005, 0.871, 0.3216], ["La", 0.322, 0.884, 0.6095], ["O", 0.5523, 0.6244, 0.1439], ["O", 0.0829, 0.3803, 0.8825], ["Sr", 0.4887, 0.4534, 0.9629], ["O", 0.6263, 0.8309, 0.9225], ["La", 0.6814, 0.2893, 0.7386], ["La", 0.2766, 0.6061, 0.4755], ["O", 0.7332, 0.8824, 0.6979], ["La", 0.5999, 0.8211, 0.1142], ["O", 0.2696, 0.7121, 0.2958], ["O", 0.6464, 0.1319, 0.9782], ["La", 0.4994, 0.4687, 0.6218], ["O", 0.3356, 0.4317, 0.1185], ["O", 0.8255, 0.6352, 0.9879], ["O", 0.8596, 0.6099, 0.7], ["O", 0.0244, 0.9553, 0.6504], ["La", 0.5554, 0.6132, 0.3483], ["La", 0.7289, 0.5238, 0.1266], ["O", 0.2461, 0.9415, 0.2095], ["O", 0.3088, 0.0765, 0.6299], ["O", 0.6279, 0.3586, 0.0851], ["O", 0.7289, 0.1814, 0.2408], ["O", 0.2819, 0.4813, 0.6414], ["La", 0.0947, 0.9637, 0.836], ["O", 0.4667, 0.7849, 0.6874], ["La", 0.0154, 0.7244, 0.0135], ["La", 0.9855, 0.2208, 0.822], ["O", 0.8071, 0.125, 0.7491], ["O", 0.1189, 0.5853, 0.0988], ["O", 0.7269, 0.3758, 0.5676], ["O", 0.6083, 0.8002, 0.3144], ["O", 0.8291, 0.3244, 0.8644], ["O", 0.947, 0.1847, 0.4961], ["O", 0.7526, 0.5859, 0.3096], ["La", 0.2944, 0.232, 0.7382], ["La", 0.2241, 0.117, 0.2754], ["O", 0.9828, 0.7973, 0.2017], ["O", 0.7803, 0.9224, 0.1757], ["La", 0.3004, 0.9668, 0.0357], ["La", 0.117, 0.8253, 0.3516], ["La", 0.7938, 0.2501, 0.0573], ["O", 0.1056, 0.9074, 0.0178], ["La", 0.0436, 0.4488, 0.2286], ["O", 0.1863, 0.7555, 0.5487], ["O", 0.0759, 0.6482, 0.8388], ["O", 0.8806, 0.4113, 0.1244], ["La", 0.1204, 0.0773, 0.5275], ["O", 0.0467, 0.0096, 0.3189], ["O", 0.4365, 0.4814, 0.4318], ["La", 0.7976, 0.271, 0.4143], ["O", 0.4365, 0.1853, 0.3175], ["O", 0.1714, 0.1391, 0.8854], ["O", 0.4327, 0.7286, 0.4605], ["Sr", 0.0128, 0.7473, 0.6517], ["O", 0.3615, 0.6067, 0.9228], ["La", 0.2171, 0.5211, 0.8202], ["O", 0.4005, 0.8073, 0.0658], ["O", 0.1277, 0.2793, 0.199], ["La", 0.8292, 0.0221, 0.5896], ["O", 0.1793, 0.4692, 0.3734], ["O", 0.5949, 0.4478, 0.7849], ["La", 0.6703, 0.0123, 0.3236], ["O", 0.3341, 0.3589, 0.875], ["O", 0.9473, 0.7137, 0.4556], ["La", 0.4318, 0.7767, 0.8689], ["O", 0.9114, 0.1008, 0.9793]]}, "run_times": ["r²SCAN and HSE06 on the channel's crystal in our DFT code (4 atoms): 11 s on 16 vCPUs (Intel Xeon).", "melt, quench and vibrations of the glass with PET-MAD, 6 runs (93 atoms): 1,514 to 1,642 s each on 4 vCPUs (AMD EPYC).", "r²SCAN relaxation of the glass in our DFT code, 6 runs (93 atoms): 165 to 1,077 s each on 16 vCPUs (AMD EPYC, Intel Xeon).", "levels of the glass in our DFT code, once with HSE06 and twice with dielectric-dependent PBE0, 6 runs (93 atoms): 235 to 712 s each on 16 vCPUs (AMD EPYC, Intel Xeon).", "melt and quench of the insulator on the channel with PET-MAD, 10 runs (275 atoms): 973 to 1,968 s each on 16 vCPUs (AMD EPYC).", "r²SCAN relaxation of the stack in our DFT code, 10 runs (365 atoms): 552 to 1,121 s each on 16 vCPUs (AMD EPYC, Intel Xeon)."]}